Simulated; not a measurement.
{"formula": "Ce6Si4S17", "space_group": "P-1", "property": "relaxed structure and ground state", "method": {"name": "RPBE", "program": "dft", "in_general": "The crystal is relaxed with density functional theory in a plane-wave PAW code, using RPBE, a GGA functional, with spin. DFT starts from a learned potential's guess (PET-MAD or PET-OMat) where that lies near the starting structure, and from the starting structure too where the guess goes far. A few collinear magnetic orders are tried wherever a moment survives, and the relaxation keeps the starting symmetry unless such an order lowers it. All this is at 0 K, for perfectly ordered crystals, without zero-point energy, spin–orbit coupling, a Hubbard U or long-range dispersion forces."}, "notes": ["Ce's 4f electrons are in the valence. Functionals often place such levels poorly, and we haven't tested RPBE on them."], "values": {"volume_Å3_per_atom": 25.14, "density_g_per_cm3": 3.67, "formation_energy_eV_per_atom": -1.405, "band_gap_eV": 0.12, "least_direct_gap_eV": 0.12, "magnetic_order": "ferrimagnetic", "net_spin_moment_μB_per_formula_unit": 4.0, "largest_atomic_spin_moment_μB": 1.01}, "structure": {"cell": {"a": 9.161, "b": 10.233, "c": 14.645, "alpha": 82.21, "beta": 86.28, "gamma": 88.96}, "sites": [["Ce", "2i", 0.0184, 0.2754, 0.4549], ["Ce", "2i", 0.0839, 0.5848, 0.1666], ["Ce", "2i", 0.1066, 0.8796, 0.8164], ["Ce", "2i", 0.3349, 0.909, 0.3428], ["Ce", "2i", 0.3658, 0.5647, 0.6789], ["Ce", "2i", 0.4494, 0.2358, 0.0022], ["Si", "2i", 0.2316, 0.9387, 0.0997], ["Si", "2i", 0.2461, -0.0079, 0.5838], ["Si", "2i", 0.2494, 0.5587, 0.9248], ["Si", "2i", 0.2739, 0.561, 0.3937], ["S", "2i", 0.0116, 0.8762, 0.1181], ["S", "2i", 0.0162, 0.9817, 0.6263], ["S", "2i", 0.0427, 0.6489, 0.9529], ["S", "2i", 0.0702, 0.6388, 0.7234], ["S", "2i", 0.1082, 0.7037, 0.3478], ["S", "2i", 0.1876, 0.4829, 0.5306], ["S", "2i", 0.251, 0.1111, 0.167], ["S", "2i", 0.2559, 0.3869, 0.8535], ["S", "2i", 0.2952, 0.8026, 0.5403], ["S", "2i", 0.2958, 0.4136, 0.3054], ["S", "2i", 0.2993, 0.1261, 0.4632], ["S", "2i", 0.3208, 0.9812, 0.9592], ["S", "2i", 0.337, 0.5, 0.0558], ["S", "2i", 0.3545, 0.0208, 0.7032], ["S", "2i", 0.3652, 0.7831, 0.1645], ["S", "2i", 0.3814, 0.7077, 0.8409], ["S", "2i", 0.4809, 0.6537, 0.3903]], "relaxed_in": "RPBE", "starting_structure": "a measured one from the Crystallography Open Database", "before_relaxation": {"space_group": "P-1", "cell": {"a": 8.958, "b": 10.002, "c": 14.265, "alpha": 82.19, "beta": 86.89, "gamma": 89.51}, "sites": [["Ce", "2i", 0.0225, 0.2687, 0.4591], ["Ce", "2i", 0.0816, 0.5789, 0.1666], ["Ce", "2i", 0.1061, 0.8846, 0.8183], ["Ce", "2i", 0.3303, 0.9135, 0.3421], ["Ce", "2i", 0.372, 0.569, 0.6733], ["Ce", "2i", 0.4467, 0.2395, 0.0006], ["Si", "2i", 0.2311, 0.9382, 0.0987], ["Si", "2i", 0.25, 0, 0.5846], ["Si", "2i", 0.2513, 0.559, 0.9227], ["Si", "2i", 0.2735, 0.5567, 0.3949], ["S", "2i", 0.0097, 0.8719, 0.1133], ["S", "2i", 0.0137, 0.9964, 0.6229], ["S", "2i", 0.0422, 0.6473, 0.9524], ["S", "2i", 0.0718, 0.6453, 0.721], ["S", "2i", 0.1059, 0.7, 0.346], ["S", "2i", 0.1841, 0.4821, 0.5327], ["S", "2i", 0.2477, 0.1134, 0.1681], ["S", "2i", 0.2585, 0.3851, 0.8502], ["S", "2i", 0.2946, 0.8095, 0.5402], ["S", "2i", 0.2972, 0.4107, 0.3047], ["S", "2i", 0.3117, 0.1351, 0.4627], ["S", "2i", 0.3215, 0.9808, 0.9572], ["S", "2i", 0.3407, 0.5015, 0.0567], ["S", "2i", 0.3555, 0.0297, 0.7074], ["S", "2i", 0.3674, 0.7844, 0.1666], ["S", "2i", 0.3855, 0.7114, 0.8395], ["S", "2i", 0.4818, 0.652, 0.3981]]}}, "measured": ["Measured at an unlisted temperature: a = 8.958 Å, b = 10.002 Å, c = 14.265 Å, α = 82.19°, β = 86.89° and γ = 89.51° (Gauthier et al., Chemistry of Materials 15, 828, 2003; COD 4002576). The relaxed volume is 7.3% larger. In the measured cell, the relaxed fractional coordinates put every atom within 0.15 Å of its measured place."], "notes_on_the_results": {"notes": ["Relaxed Ce₆Si₄S₁₇: space group P-1, 54 atoms in the primitive cell, 25.14 Å³ per atom, 3.67 g/cm³", "Neighbours: Ce1 and Ce2 have 9 S at 2.81 to 3.65 Å. Ce3, Ce4 and Ce6 have 8 S at 2.91 to 3.41 Å. Ce5 has 7 S at 2.86 to 3.14 Å. Si1, Si2, Si3 and Si4 have 4 S at 2.12 to 2.16 Å [SiS₄ tetrahedron, angles 102 to 119°]. S1, S11, S14 and S17 have 1 Si at 2.12 to 2.13 Å and 2 Ce at 2.88 to 3.04 Å. S2 has 1 Si at 2.16 Å and 4 Ce at 3.00 to 3.65 Å. S3, S5, S6, S7, S8, S10, S12, S13 and S15 have 1 Si at 2.12 to 2.16 Å and 3 Ce at 2.91 to 3.44 Å. S4 has 4 Ce at 2.81 to 3.01 Å. S9 and S16 have 1 Si at 2.15 to 2.16 Å and 3 Ce at 2.95 to 3.06 Å. The shortest Ce–Si distance is 3.58 Å.", "Formation energy: −1.405 eV per atom, from fcc Ce (space group Fm-3m), Si (space group Fd-3m) and orthorhombic S₈ (space group Fddd).", "Magnetism: undecided, since the lowest states are too close to rank with confidence. One has opposed spins and no net moment, and the results here are for another, which is ferrimagnetic, with a net moment of 4.00 μB per formula unit (μ₀M = 0.069 T). Spins are opposed in all of the Ce1–Ce5 pairs at 4.33 Å and in none of the Ce1–Ce4 pairs at 4.50 Å. The pairs that S bridges at over 140° are Ce–S–Ce at 5.56 to 5.83 Å (146 to 150°), all opposed; Ce–S–Ce at 5.68 Å (142 to 144°), half opposed; and Ce–S–Ce at 5.75 to 6.30 Å (143 to 155°), all parallel. The moments within atomic spheres, whose radii are about 0.4 of each atom's shortest bond and so grow with it, are Ce1 0.95, Ce2 1.00, Ce3 0.99, Ce4 1.00, Ce5 −0.99, Ce6 1.01 μB.", "This is the lowest state found from 47 collinear starts. On the structure relaxed from parallel spins, rougher runs with fewer k-points give the states these energies in meV per Ce, by the share of pairs that are opposed: none of Ce1–Ce5 at 4.33 Å, none of Ce1–Ce4 at 4.50 Å, all of Ce3–Ce5 at 4.58 Å, all of Ce2–Ce5 at 4.74 Å, all of Ce3–Ce6 at 5.04 Å, none of Ce4–Ce5 at 5.56 Å, none at 5.67 Å and none of Ce5–Ce6 at 5.71 Å, −2.8; all of Ce1–Ce5 at 4.33 Å, all of Ce1–Ce4 at 4.50 Å, all of Ce3–Ce5 at 4.58 Å, none of Ce2–Ce5 at 4.74 Å, none of Ce3–Ce6 at 5.04 Å, all of Ce4–Ce5 at 5.56 Å, none at 5.67 Å and all of Ce5–Ce6 at 5.71 Å, −2.7; none of Ce1–Ce5 at 4.33 Å, all of Ce1–Ce4 at 4.50 Å, all of Ce3–Ce5 at 4.58 Å, none of Ce2–Ce5 at 4.74 Å, none of Ce3–Ce6 at 5.04 Å, none of Ce4–Ce5 at 5.56 Å, all at 5.67 Å and all of Ce5–Ce6 at 5.71 Å, −1.9; this order (all of Ce1–Ce5 at 4.33 Å, none of Ce1–Ce4 at 4.50 Å, all of Ce3–Ce5 at 4.58 Å, all of Ce2–Ce5 at 4.74 Å, none of Ce3–Ce6 at 5.04 Å, all of Ce4–Ce5 at 5.56 Å, all at 5.67 Å and all of Ce5–Ce6 at 5.71 Å), 0. With each relaxed and with the full k-points, the lowest of them no longer lies lower. Some spins of a parallel start turned over by themselves, so there is no relaxed parallel state to compare with. The list leaves out further states, from +0.3 up.", "Band gap (RPBE): 0.12 eV, direct, at Γ. Both edges belong to the majority spin."]}, "run_times": {"this_calculation": ["The learned potential PET-MAD, first guess at the structure, which DFT may not use (54 atoms): 14 s on 4 vCPUs (Intel Xeon).", "RPBE single point, 50 runs: from 2.8 min (54 atoms, 12 k-points, light settings) to 91 min (54 atoms, 12 k-points, spin-polarised, light settings) on 16 vCPUs, summing to 33 h.", "RPBE single point, 9 runs (spin-polarised): from 35 min (54 atoms, 32 k-points) to 5.3 h (108 atoms, 6 k-points, light settings) on 32 vCPUs (AMD EPYC), summing to 18 h.", "RPBE relaxation, with its SCF unconverged (54 atoms, 18 k-points, spin-polarised): 10 min on 16 vCPUs (Intel Xeon).", "RPBE relaxation (54 atoms, 18 k-points, spin-polarised, 10 steps): 82 min on 32 vCPUs (AMD EPYC).", "RPBE single point, with its SCF unconverged, 11 runs (spin-polarised): from 4.6 min (54 atoms, 12 k-points, light settings) to 69 min (108 atoms, 16 k-points) on 16 vCPUs, summing to 5.2 h.", "RPBE single point with band energies, with its SCF unconverged, 6 runs (54 atoms, 32 k-points, spin-polarised): from 12 min (bands at 95 k-points) to 46 min (bands at 30 k-points) on 16 vCPUs, summing to 2.6 h.", "RPBE single point with band energies, 3 runs (54 atoms, 32 k-points, spin-polarised): from 30 min (bands at 30 k-points) to 56 min (bands at 95 k-points) on 32 vCPUs, summing to 2.1 h.", "Together these used 1352 vCPU-hours."]}}